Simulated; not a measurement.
{"formula": "SrSO4", "space_group": "Pnma", "property": "point defect", "of": {"defect": "interstitial Cu"}, "method": {"name": "r²SCAN supercell at one k-point, searched from several starting structures in PBEsol, relaxed in VASP, given its energies by single points in our DFT code, corrected for its size, and set against HSE06's band edges", "program": "VASP 6.6.1 for the supercells' structures, with our DFT code for their energies, our DFT code for the band edges and the permittivity, our DFT code for the search for higher spins, and pydefect 0.10.1 for the correction", "known_error": "Twenty-nine levels of Ti to Cu, nearly all in tetrahedral semiconductors, were 0.2 eV from measured ones on average, but both in gaps of over 3.5 eV were 0.8 too high; formation energies were 0.5 eV off for Schottky and Frenkel pairs, nearly all in halides, and a like calculation of neutral oxygen vacancies was 0.8 eV off. All those tests but the oxygen vacancies' had VASP's energies for the supercells, and not our DFT code's. For those energies the cells weren't relaxed again in our DFT code, which would usually change the energies only slightly. A capture's relaxation and emission peak are more sensitive to that."}, "notes": ["Charges from +3 to −3 were calculated, in a supercell of 96 atoms whose images lie 10.8 Å apart. There, at one mean-value k-point, away from Γ, VASP relaxed 20 defect structures with PBEsol, and then, with r²SCAN, the best at each charge that the defect held. A relaxation stops, often at its first step in the second functional, once it is predicted to gain under 4 meV more in the first or 8 meV in the second, and that gain is counted. One that runs out of steps may have up to 50 meV left. The size correction (after Kumagai and Oba) uses a static permittivity of 8 to 38 by axis.", "A charge more negative than −1 would be unusual for this defect, and isn't counted. Its last electrons may be trapped on the host's atoms beside it. Whether a charge more negative than −1 is stable isn't known, since that turns on an energy that this method can't give.", "The remaining notes are on the crystal's structure and ground state.", "The gap in r²SCAN is typically 20 to 30% too narrow, by our tests."], "caution": "Some of these results are doubtful; see the notes after them.", "values": {"host_band_gap_eV": 8.09, "stable_charges": null, "transition_levels": [{"charges": "+2/+1", "above_valence_band_eV": 1.75, "below_conduction_band_eV": 6.34}, {"charges": "+1/-1", "above_valence_band_eV": 5.2, "below_conduction_band_eV": 2.89}], "formation_energy_with_fermi_level_at_valence_band_top_eV": {"+2": -2.77, "+1": -1.01, "0": 5.17, "-1": 9.38}, "formation_energy_with_fermi_level_in_mid_gap_eV": 3.03, "growth_for_these_energies": {"favours_the_defect": "most", "chemical_potentials_from_elements_at_0_K_eV": {"Cu": 0.0}, "in_equilibrium_with": ["elemental Cu"]}, "unpaired_electrons": {"+2": 1, "+1": 0, "-1": 0}, "capture_of_a_carrier": {"charge_before": 2, "captures": "electron", "zero_phonon_line_eV": 6.34, "relaxation_energy_eV": 1.86, "mean_phonon_energy_meV": 63, "huang_rhys_factor": 29.4, "classical_barrier_to_nonradiative_capture_eV": 2.7, "emission_peak_if_radiative_eV": 4.48, "emission_width_at_300_K_eV": 0.88}}, "structure": {"cell": {"a": 8.361, "b": 5.353, "c": 6.883}, "sites": [["Sr", "4c", 0.1838, 0.25, 0.1572], ["S", "4c", 0.0629, 0.25, 0.6842], ["O", "4c", 0.1952, 0.25, 0.542], ["O", "4c", 0.4057, 0.25, 0.9095], ["O", "8d", 0.0781, 0.0249, 0.8104]], "relaxed_in": "r²SCAN", "starting_structure": "a measured one from the Crystallography Open Database"}, "ground_state": {"method": "r²SCAN", "program": "our DFT code", "energy_above_hull_meV_per_atom": 0, "magnetic_order": "none"}, "notes_on_the_results": {"notes": ["Aligned by the mean electrostatic potential, HSE06's valence-band top lies 0.84 eV below r²SCAN's, and its conduction-band bottom 0.30 eV above r²SCAN's, whose gap is 6.96 eV with the supercell's settings. Unless it is said below, a deep level stays put while those edges move, so its depth changes by that edge's shift.", "The formation energies and levels are from single points in our DFT code with r²SCAN, at the same k-point, on the structures that VASP relaxed: the perfect cell's and the defect's at charges of +3, +2, +1, 0, −1, −2 and −3. The elements' energies are our DFT code's too, as the chemical potentials are. The structures, the spins, the orbitals that decide which states count and the relaxation that follows a capture are VASP's. So are r²SCAN's own gap and band edges above, and the energy by which the perfect crystal traps a carrier, which therefore compares only roughly with the energies here.", "The level (+1/−1) takes more than one electron at once (negative U), and there the charge 0 lies 0.99 eV higher.", "At a charge of +1, it has 3 O at 1.88 to 2.04 Å. At a charge of +2, with one unpaired electron and 62% of the atoms' spin on one Cu, it has 4 O at 1.86 to 2.08 Å. At a charge of −1, it has 2 O at 1.87 to 2.07 Å and 1 S at 2.05 Å, and 2 O atoms have moved 1.0 Å away from it. At a charge of −3, it has 1 O at 1.89 Å and 2 S at 2.05 to 2.15 Å, and 2 O atoms have moved 0.9 to 1.1 Å away from it.", "At a charge of +3 it or the atoms near it can rearrange, but the best such structure that was found seems to miss being stable by 0.08 eV (which isn't settled) where it comes nearest: it has 5 O at 1.89 to 2.10 Å.", "Where a closed shell's last filled and first empty orbitals lay close in energy and were at least partly localised, our DFT code relaxed it in r²SCAN both without spin and as a triplet. For the charge of +3, where they lay 0.09 eV apart, the triplet puts a hole into the valence band, and so isn't counted as a state of the defect; its total energy is 0.26 eV lower than the closed shell's. With the true, wider gap the defect might hold such a triplet, so the spin at +3 is unsure in r²SCAN. No state with opposed spins and no net moment was sought.", "For the charge of +3 the higher spin is passed over only for how its spread carriers are counted. With the true, wider gap the defect might hold them otherwise than in r²SCAN, and that spin might then be the lower. So the energy at a charge of +3 turns on that, and isn't settled. That leaves the list of stable charges unsettled.", "At a charge of +2 the defect can capture an electron from the conduction-band bottom, which frees 6.34 eV. The atoms then move, by 5.9 amu^½ Å in mass-weighted distance, and give 1.86 eV to phonons, so the emission peaks at 4.48 eV. Of that relaxation, 0.60 eV is the correction for the cell's size, mostly for the ions' polarisation beyond it. The motion and its forces are only those within the cell. By the forces that set off that motion, the phonons' mean energy is 63 meV, and so the Huang–Rhys factor is 29. That makes the band 0.81 eV wide at half its height in the cold, and 0.88 eV at 300 K. The two states' parabolas cross 2.7 eV up, which is the classical barrier to capture without light. Any error in HSE06's gap passes into these energies. Stiff modes rule the phonons' mean energy, so the Huang–Rhys factor is a lower bound. This isn't the light of a transition within Cu's own d or f shells, which wasn't calculated. The electron is taken from its band's edge, though by this method it first traps itself in this crystal, by 1.93 eV, which would lower the zero-phonon line by as much. In our tests in GaN, this method's emission peaks were 0.15 to 0.9 eV too low.", "Where Cu has a partly filled d or f shell, its levels are less sure, since r²SCAN misplaces such a shell. At charges of −1, −2 and −3, besides the usual starting structures, two of the structures began with this Cu in the void that it takes at a charge of +1, and two in other voids that were used for the positive charges. No such starting structure gave a lower state that holds its charge.", "This method gives each carrier all of its band edge's move from r²SCAN to HSE06, or none of it, though a carrier may really take a part. Carriers that several atoms near the defect share are given none, which may leave the calculated state too low at a charge of +3. So the energy at a charge of +3 turns on that, and isn't settled.", "These numbers aren't settled, and are only for information. The charges that came out stable are +2, +1, −1 and −3. With the Fermi level at the valence-band top, the formation energy came out at −2.68 eV at a charge of +3, 16.21 eV at −2 and 21.89 eV at −3. Counted from the valence-band top, the runs put the level (−1/−3) at 6.25 eV.", "With the Fermi level less than 1.38 eV above the valence-band top its energy is below zero, so it would form until it had pushed the Fermi level back.", "Each charge's spin was chosen at a k-point that splits degenerate levels, and in PBEsol unless another came close there or a triplet was run as above, so a higher one may be the true one. Only its likeliest places were calculated, so a lower one may have been missed. Only the nearest neighbours are listed, so longer bonds may be left out. HSE06 often makes so wide a gap too narrow, by a few tenths of an eV or, in the widest, by over 2 eV, so levels may lie further from one edge or both than is given, and one just inside the true gap may be missed. The edges' error also passes into the formation energies of charged states, and of those with a shallow or localised carrier.", "Another form of this crystal is 2 meV per atom lower, so this one may be unstable to a distortion that this supercell can't hold."]}, "run_times": {"this_property": ["Our DFT code, r²SCAN single point (24 atoms, 36 k-points): 10 s on 4 vCPUs (AMD EPYC).", "Our DFT code, HSE06 single point with band energies (24 atoms, 24 k-points, bands at 3 k-points): 70 s on 16 vCPUs (AMD EPYC).", "Our DFT code, r²SCAN single point with band energies (24 atoms, 90 k-points, bands at 4 k-points): 19 s on 4 vCPUs (AMD EPYC).", "Our DFT code, r²SCAN DFPT Γ-point phonons, permittivity and Born charges with their ground state (24 atoms, 36 k-points, further k-points of its own for the field's response): 47 s on 16 vCPUs (AMD EPYC).", "pydefect, finite-size charge corrections, 27 runs: 2 to 4 s each on 4 vCPUs (AMD EPYC), summing to 74 s.", "Our DFT code, r²SCAN relaxation of a supercell's atoms, to compare its spins, 2 runs (97 atoms, 1 k-point): 3.9 min (4 steps) and 13 min (spin-polarised, 8 steps) on 4 vCPUs (Intel Xeon).", "Our DFT code, r²SCAN single point, 8 runs (1 k-point): from 52 s (96 atoms) to 2.8 min (97 atoms, spin-polarised, charged cell) on 4 vCPUs (Intel Xeon), summing to 16 min.", "Its runs, timed or not, include those on the perfect crystal, and any on an element, but not those behind its hull of competing phases."]}}